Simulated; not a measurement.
{"formula": "KCuHfSe2S", "space_group": "Cmcm", "property": "refractive index and optical absorption", "method": {"name": "r²SCAN by independent particles, moved to HSE06's gap, without excitons, local fields, phonons or spin–orbit coupling", "program": "dft", "known_error": "In our tests on 54 crystals with direct gaps over 1.2 eV, it missed the refractive index measured below the gap by 3% on average, while Abbe numbers were about a quarter too high, and absorption near the edge was often only half the measured."}, "notes": ["The onsets share the error of HSE06's gap. In our tests on nine compounds of Cu with an early transition metal, HSE06 was usually too wide, by 0.3 eV on average, and in two such oxides of Ag it was within 0.25.", "The remaining notes are on the crystal's structure and ground state.", "r²SCAN puts Cu's and Ag's filled d levels too high, so such a compound's gap is typically 0.6 to 1.1 eV too narrow, and can close."], "caution": "Some of these results are doubtful; see the notes after them.", "structure": {"cell": {"a": 3.83, "b": 14.462, "c": 9.894}, "sites": [["K", "4c", 0, 0.2625, 0.25], ["Cu", "4c", 0, 0.5337, 0.25], ["Hf", "4a", 0, 0, 0], ["Se", "8f", 0, 0.3735, 0.5486], ["S", "4c", 0, 0.9434, 0.25]], "relaxed_in": "r²SCAN", "starting_structure": "a calculated one from the Open Quantum Materials Database"}, "values": {"refractive_index_at_long_wavelengths": 2.71, "electronic_permittivity": 7.34, "refractive_index_at_589_nm": 3.01, "refractive_index_at_589_nm_by_polarisation": {"along a": 3.12, "along b": 2.71, "along c": 3.18}, "birefringence_at_long_wavelengths": 0.439, "birefringence_at_589_nm": 0.473, "abbe_number": null, "onset_of_direct_absorption_at_1_per_μm_eV": 1.41, "onset_above_band_gap_eV": 0.08, "onset_of_direct_absorption_at_10_per_μm_eV": 2.56, "direct_absorption_at_589_nm_per_μm": 4.7, "efficiency_of_an_ideal_solar_cell_0.5_μm_thick_by_direct_absorption_percent": 30.5}, "ground_state": {"method": "r²SCAN", "program": "dft", "energy_above_hull_meV_per_atom": 0, "magnetic_order": "none"}, "notes_on_the_results": {"notes": ["Every transition is moved up by 0.59 eV, which makes the least direct gap 1.37 eV, as in HSE06. The band gap in HSE06 is 1.33 eV, and without phonons nothing is absorbed between the two.", "The transition across r²SCAN's least direct gap, at Γ, is weak: its Kane energy 2|p|²/m is 0.22 eV, as a mean over polarisations (0.66 along a, 0.00 along b and 0.00 along c). The first transition at that point whose mean Kane energy is 1 eV or more lies 1.03 eV higher.", "Some polarisation reaches 1 per μm at 1.38 eV, and at 2.17 eV all of them do, a spread of 0.79 eV. By axis, it is first reached at 1.38 eV along a, 1.93 eV along b and 2.17 eV along c.", "Up to 8 eV, the mean ε₂, smoothed by 0.1 eV, has peaks of 13 at 3.5 eV and 8.0 at 6.3 eV.", "Light of 589 nm lies above the direct gap, so the index there is the real part of a complex one, which we haven't tested and which can change fast with the wavelength. The mean index rises by 0.3641 from 656 to 486 nm, for an Abbe number of 5.5, which doesn't count, since the crystal absorbs at or near those wavelengths.", "Sunlight (AM1.5G) offers 35.2 mA/cm² above the band gap of 1.33 eV, of which a film 500 nm thick on a mirror, with no reflection at its front, absorbs 32.1. With only the radiative loss of a perfect absorber with that gap, a film's efficiency would be 30.5%."]}, "run_times": {"this_property": ["HSE06 single point with band energies (12 atoms, 81 k-points, bands at 5 k-points): 47 s on 16 vCPUs (Intel Xeon).", "r²SCAN single point with independent-particle optics (12 atoms, 120 k-points, 60-point k-mesh for the optics, 154 bands, k·p interpolation between the k-points): 2.6 min on 4 vCPUs (Intel Xeon).", "r²SCAN single point with independent-particle optics (12 atoms, 120 k-points, 1 k-point for the optics, 28 empty bands): 62 s on 4 vCPUs (Intel Xeon).", "Together these used 27 vCPU-minutes."]}}